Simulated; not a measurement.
{"formula": "Ca7In10", "space_group": "R-3m", "property": "electric field gradients and quadrupole couplings", "method": {"name": "r²SCAN", "program": "dft", "known_error": "In our tests on 74 crystals, 83 quadrupole couplings of various elements lay typically 10% from the measured ones, and within 25% four times in five, though small ones can be far off."}, "notes": ["The gradients are for atoms at rest. Vzz is the tensor's principal value of largest size. A coupling is the size of eQVzz/h, for the isotope's tabulated quadrupole moment Q (Stone, IAEA, INDC(NDS)-0833, 2021). A site's number counts its element's sites in the structure's order.", "Spin–orbit coupling is left out, which can move the gradients at and beside In. In our tests it moved some heavy elements' by next to nothing, and Bi's in Bi₂Se₃ by over half."], "caution": "Some of these results are doubtful; see the notes after them.", "values": {"sites": {"Ca1": {"Vzz_1e21_V_per_m2": 1.24, "asymmetry": 0.0, "isotope": "43Ca", "quadrupole_coupling_size_MHz": 1.22, "highest_NQR_line_MHz": 0.262}, "Ca2": {"Vzz_1e21_V_per_m2": -1.28, "asymmetry": 0.0, "isotope": "43Ca", "quadrupole_coupling_size_MHz": 1.26, "highest_NQR_line_MHz": 0.27}, "Ca3": {"Vzz_1e21_V_per_m2": -0.61, "asymmetry": 0.0, "isotope": "43Ca", "quadrupole_coupling_size_MHz": 0.601, "highest_NQR_line_MHz": 0.129}, "Ca4": {"Vzz_1e21_V_per_m2": 0.73, "asymmetry": 0.0, "isotope": "43Ca", "quadrupole_coupling_size_MHz": 0.717, "highest_NQR_line_MHz": 0.154}, "In1": {"Vzz_1e21_V_per_m2": 3.3, "asymmetry": 0.0, "Vzz_axis": "along c (towards a neighbouring Ca)", "isotope": "115In", "quadrupole_coupling_size_MHz": 61.6, "highest_NQR_line_MHz": 10.3}, "In2": {"Vzz_1e21_V_per_m2": -0.71, "asymmetry": 0.0, "Vzz_axis": "along c (towards a neighbouring Ca)", "isotope": "115In", "quadrupole_coupling_size_MHz": 13.3, "highest_NQR_line_MHz": 2.22}, "In3": {"Vzz_1e21_V_per_m2": 5.91, "asymmetry": 0.46, "Vzz_axis": "at 33° to its shortest bond (to In)", "isotope": "115In", "quadrupole_coupling_size_MHz": 110, "highest_NQR_line_MHz": 18.1}}}, "structure": {"cell": {"a": 5.962, "c": 48.33}, "sites": [["Ca", "3a", 0, 0, 0], ["Ca", "6c", 0, 0, 0.1406], ["Ca", "6c", 0, 0, 0.3728], ["Ca", "6c", 0, 0, 0.4475], ["In", "6c", 0, 0, 0.205], ["In", "6c", 0, 0, 0.3085], ["In", "18h", 0.163, 0.837, 0.924]], "relaxed_in": "r²SCAN", "starting_structure": "a guess, made by putting other elements into a known structure and scaling its cell"}, "ground_state": {"method": "r²SCAN", "program": "dft", "energy_above_hull_meV_per_atom": 129, "magnetic_order": "none"}, "notes_on_the_results": {"notes": ["At In2, a coarser mesh of k-points changes the gradient by 7%.", "By Löwdin's projections, In1's p orbital along the axis of Vzz holds 0.78 electrons, and the two across it 0.93 each on average; In2's p orbital along the axis of Vzz holds 0.75 electrons, and the two across it 0.82 each on average; In3's p orbital along the axis of Vzz holds 0.64 electrons, and the two across it 0.82 each on average. These counts move charge from anions to cations, so they compare only between sites with like neighbours, and to about 0.03 electron. In our tests an imbalance of under 0.2 electron followed the gradient poorly.", "At Ca1, Ca2, Ca3 and Ca4, a coarser mesh of k-points may change the gradient by up to a quarter, or by 0.04 × 10²¹ V/m² where it is small.", "The remaining notes are on the crystal's structure and ground state.", "The crystal's relaxation moved far from the starting structure."]}, "run_times": {"this_property": ["r²SCAN single point with electric field gradients, 2 runs (17 atoms): 6 s (196 k-points) and 13 s (432 k-points) on 16 vCPUs (AMD EPYC).", "r²SCAN single point (17 atoms, 196 k-points): 24 s on 16 vCPUs (Intel Xeon).", "Together these used 11 vCPU-minutes."]}}